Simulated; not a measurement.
{"property": "hyperfine couplings of a paramagnetic defect, as ESR and ENDOR would see them", "host": "monoclinic HfO₂", "formula": "HfO2", "defect": "Y on a site of Hf next to Zr on a site of Hf", "symbol": "Y_Hf–Zr_Hf", "charge": 1, "spin_S": "1", "method": "Every coupling is calculated by DFT, and not measured, in the plane-wave PAW program VASP 6.6.1 (a patched build), with the tensors as in Szász, Hornos, Marsman and Gali (Phys. Rev. B 88, 075202). Each is under its method's name: the screened hybrid HSE06; DD-PBE0, an unscreened hybrid with a share of 1/ε∞ = 0.22 of exact exchange (with ε∞ from r²SCAN in our DFT code); the meta-GGA r²SCAN; or the GGA PBEsol. With less exact exchange a trapped carrier tends to spread further. The cell has 144 sites, on r²SCAN's lattice from our DFT code, with the Γ point alone, a cutoff of 400 eV and the PAW files Hf_sv, O, Y_sv and Zr_sv_GW. The starting structure and the spin came from an earlier search over sites, shapes and spins, in r²SCAN and HSE06 in our DFT code. HSE06 relaxed it at that spin, aiming at forces under 0.05 eV/Å. Each method was then made self-consistent at that one structure and spin, from HSE06's orbitals. The contact term includes VASP's perturbative term for the core's polarisation at O, which VASP finds with a GGA's potential in every method. It leaves out the frozen core's polarisation at Hf, Y and Zr. No quadrupole coupling is given for Hf, as the field gradient there depends too much on the PAW file or on spin–orbit coupling. No zero-field splitting is given, since this method can't give one for spins on heavier atoms or on separate anions. The calculation is scalar-relativistic, with no spin–orbit coupling, and so has no g shift and no orbital term. It has no vibrations either. Nuclear spins, moments and abundances are from EasySpin's table, after Stone (IAEA INDC(NDS)-0658 and 0650).", "lab_check": "For nuclei other than transition-metal guests' own, the method passed its check against 73 measured couplings of 45 centres: HSE06's median error in a coupling's size was 7%, with 65 within 30%. DD-PBE0's was 7%, r²SCAN's 10% and PBEsol's 19%. HSE06's median error in 16 measured quadrupole couplings' sizes was 8%, and 58 of 71 centres had the point group of their source's model. Signs weren't checked, and many of the measured values were read from abstracts or from others' tables. Another 8 measured centres have no finished calculation.", "known_error": "In tests in HSE06 on a few centres, the largest coupling of the atom with the most spin changed by up to 7% in a cell twice as large (5 centres, in SiC, AlN, Si₃N₄ and HfO₂), by up to 3% with a higher cutoff and finer grids (9 centres), and by under 1% when relaxed further (10). In the first two of those tests, weaker couplings changed by up to 11% and 6%. All of those were at the Γ point. For five more centres in smaller cells of InGaZnO₄, In₂O₃ and ZnO, three of them at a mean-value point, the higher cutoff and finer grids changed none by over 4%. In narrower gaps the spin reaches further, and the errors are larger: for Se⁺ in Si, in PBEsol, 512 sites on a mesh changed the nearest Si's coupling by about 20%, and a weaker one by over a factor of two. Each PAW file was tested on a few small radicals or free ions, against all-electron X2C in PySCF in the same functional, with the coupling's operator by our own code. Each isotope below has VASP's error in a for the worst test with s-like spin, and for the worst with pure p or d spin, whose a comes from polarisation alone, where there was such a test. Those errors are percentages of the all-electron HSE06 value, and a positive one lies on the side away from zero. With p or d spin, much of r²SCAN's and PBEsol's difference from HSE06 in a is this error in the core's treatment, so b and the atoms' spins compare the functionals more fairly. The field gradients weren't tested in that way. Quadrupole couplings of B, Zn, Ga, Ge and In may be somewhat off. Searching 61 defects again, with three times the random moves, found a lower state at 7 of their 183 stable charges (4%).", "definitions": "Couplings are for H = S·A·I, with the state's whole spin S, and include the sign of the isotope's magnetic moment. The isotropic part a is the contact term. The axial part b is half of the dipolar principal value of largest size, so an axial tensor has a + 2b along its axis and a − b across it. At g = 2, 28.0 MHz splits a line by 1 mT. Vzz is the electric field gradient's principal value of largest size, and η is |Vxx − Vyy|/|Vzz|. In the methods other than HSE06, b and Vzz are from the principal values whose axes lie nearest to HSE06's. An atom's spin is the net spin, in electrons, of all the space that is nearer to it than to any other atom, so a vacancy's is shared among its neighbours. The parts by angular momentum are those within its PAW sphere, which misses much of a diffuse orbital and can take in some of a neighbour's. Places are in Å from the defect's middle. They and the axes are in the Cartesian frame of the primitive cell below. A small v is a vacancy.", "notes": ["A small a of Zr is rough, and wasn't used in finding the point group. The couplings were calculated with VASP's fine grid doubled. "], "structure_in_HSE06": {"in_words": "One Y lies on a 7-fold site of Hf, with 7 O at 2.16 to 2.37 Å. One Zr lies on a 7-fold site of Hf, with 7 O at 2.00 to 2.27 Å. Those two atoms are 3.99 Å apart.", "atoms_as_element_x_y_z_spin": ["Y -1.47 -1.33 0.21 -0.01", "Zr 1.47 1.33 -0.21 0.00", "O -0.20 0.26 -0.50 0.03", "O 0.30 2.85 0.52 0.00", "O 0.73 1.99 -2.10 0.00", "O 3.06 2.45 -1.19 0.00", "O 2.11 -0.20 1.22 0.02", "O -2.16 -2.83 -1.24 0.00", "O 0.25 -2.64 0.85 0.49", "O 2.61 2.35 1.45 0.00", "O -3.01 -0.10 1.32 0.01", "O 2.58 -0.24 -1.41 0.00", "O -2.61 -0.19 -1.44 0.00", "O -2.62 -2.89 1.47 0.00", "O -0.53 -0.52 2.23 0.80", "O -0.23 -3.04 3.04 0.51"]}, "spin_on_all_atoms_by_element": {"HSE06": {"Hf": -0.06, "O": 2.07, "Y": -0.01, "Zr": 0.0}, "DD-PBE0": {"Hf": -0.06, "O": 2.06, "Y": -0.01, "Zr": 0.0}, "r²SCAN": {"Hf": -0.07, "O": 2.08, "Y": -0.01, "Zr": 0.0}, "PBEsol": {"Hf": -0.05, "O": 2.06, "Y": 0.0, "Zr": 0.0}}, "isotopes": {"⁸⁹Y": {"I": "1/2", "γ/2π_MHz/T": -2.095, "natural_abundance_percent": 100.0, "tests_on_radicals": {"with pure d spin": "none", "with s-like spin": {"all_electron_a_in_HSE06_MHz": -782, "VASP's_error_percent": {"HSE06": 3, "r²SCAN": 4, "PBEsol": 3}}, "VASP's_error_in_b_in_HSE06_percent": 8}}, "⁹¹Zr": {"I": "5/2", "γ/2π_MHz/T": -3.975, "Q_barn": -0.176, "natural_abundance_percent": 11.22, "tests_on_radicals": {"with pure d spin": {"all_electron_a_in_HSE06_MHz": 241, "VASP's_error_percent": {"HSE06": 16, "r²SCAN": 58}}, "with s-like spin": {"all_electron_a_in_HSE06_MHz": -255, "VASP's_error_percent": {"HSE06": -12, "r²SCAN": -9, "PBEsol": -10}}, "VASP's_error_in_b_in_HSE06_percent": 0}}, "¹⁷O": {"I": "5/2", "γ/2π_MHz/T": -5.774, "Q_barn": -0.0256, "natural_abundance_percent": 0.038, "tests_on_radicals": {"with s-like spin": {"all_electron_a_in_HSE06_MHz": -275, "VASP's_error_percent": {"HSE06": 3, "r²SCAN": 15, "PBEsol": 6}}, "with pure p spin": {"all_electron_a_in_HSE06_MHz": -58.8, "VASP's_error_percent": {"HSE06": 5, "r²SCAN": 69, "PBEsol": 19}}, "VASP's_error_in_b_in_HSE06_percent": 2}}, "¹⁷⁷Hf": {"I": "7/2", "γ/2π_MHz/T": 1.728, "Q_barn": 3.37, "natural_abundance_percent": 18.6, "tests_on_radicals": {"with pure d spin": "none", "with s-like spin": {"all_electron_a_in_HSE06_MHz": 511, "VASP's_error_percent": {"HSE06": 10, "r²SCAN": 10, "PBEsol": 12}}, "VASP's_error_in_b_in_HSE06_percent": -7}}}, "about_the_shells": "No symmetry was imposed on the runs. The approximate point group has those of the crystal's operations that keep the nearby atoms within 0.07 Å (0.2 Å in a flexible network, if its bonds match), and the main spins and their couplings within 15%, in HSE06 or on a mesh if one was run. Spins and tensors are averaged over it, since the supercell and its k-point often have less symmetry than the defect. Where they split like nuclei by more than that, the group found is too low. A shell is the nuclei of one element that lie about as far from the defect's middle and whose principal values match within about 5% of the largest, by symmetry or by chance. Its values are their mean, and its place, neighbours and axis are those of one of them. Only the defect's own atoms, those with the most spin and the most strongly coupled are given, and none that lies nearly as close to the defect's image in the next cell. The values are for one frozen structure, whose spin can be gathered on fewer atoms than ESR finds. A real centre that hops or tunnels between like distortions shows their average, and one on another of the host's sites may differ.", "approximate_point_group": "C1", "shells": [{"nucleus": "⁸⁹Y", "count": 1, "role": "the defect's own", "place_Å": "-1.47 -1.33 0.21", "from_the_nearest_atom_with_the_most_spin_Å": 2.37, "neighbours": "7 O at 2.16 to 2.37 Å", "spin_on_each_atom": {"HSE06": -0.005, "DD-PBE0": -0.005, "r²SCAN": -0.006, "PBEsol": -0.004}, "spin_in_its_sphere_in_HSE06": {"s": -0.001, "p": -0.003, "d": -0.008, "f": 0.001}, "isotropic_a_MHz": {"HSE06": 2.29, "DD-PBE0": 2.2, "r²SCAN": 2.43, "PBEsol": 2.01}, "axial_b_MHz": {"HSE06": 0.21, "DD-PBE0": 0.21, "r²SCAN": 0.19, "PBEsol": 0.15}, "principal_values_in_HSE06_MHz": [2.7, 2.25, 1.92], "axis_of_b_in_HSE06": "0.36 0.92 -0.17"}, {"nucleus": "⁹¹Zr", "count": 1, "role": "the defect's own", "place_Å": "1.47 1.33 -0.21", "from_the_nearest_atom_with_the_most_spin_Å": 3.65, "neighbours": "7 O at 2.00 to 2.27 Å", "spin_on_each_atom": {"HSE06": -0.001, "DD-PBE0": -0.001, "r²SCAN": -0.002, "PBEsol": -0.002}, "spin_in_its_sphere_in_HSE06": {"d": -0.001}, "isotropic_a_MHz": {"HSE06": 0.33, "DD-PBE0": 0.33, "r²SCAN": 0.4, "PBEsol": 0.52}, "axial_b_MHz": {"HSE06": -0.08, "DD-PBE0": -0.07, "r²SCAN": -0.06, "PBEsol": -0.05}, "principal_values_in_HSE06_MHz": [0.42, 0.4, 0.18], "axis_of_b_in_HSE06": "0.60 0.57 -0.56", "quadrupole_coupling_eQVzz/h_MHz": {"HSE06": -27.6, "DD-PBE0": -27.5, "r²SCAN": -27.3, "PBEsol": -27.0}, "η_in_HSE06": 0.97}, {"nucleus": "¹⁷O", "count": 1, "role": "the one with the most spin in HSE06", "place_Å": "-0.53 -0.52 2.23", "neighbours": "2 Hf at 2.15 to 2.17 Å and 1 Y at 2.37 Å", "spin_on_each_atom": {"HSE06": 0.804, "DD-PBE0": 0.785, "r²SCAN": 0.684, "PBEsol": 0.522}, "spin_in_its_sphere_in_HSE06": {"s": 0.011, "p": 0.645}, "isotropic_a_MHz": {"HSE06": -22.2, "DD-PBE0": -20.8, "r²SCAN": -40.7, "PBEsol": -9.81}, "core's_part_of_a_in_HSE06_MHz": 50.9, "axial_b_MHz": {"HSE06": -60.1, "DD-PBE0": -58.8, "r²SCAN": -51.9, "PBEsol": -38.5}, "principal_values_in_HSE06_MHz": [-142, 38.1, 37.5], "axis_of_b_in_HSE06": "0.50 0.80 -0.34", "quadrupole_coupling_eQVzz/h_MHz": {"HSE06": -14.3, "DD-PBE0": -13.9, "r²SCAN": -12.0, "PBEsol": -8.57}, "η_in_HSE06": 0.3}, {"nucleus": "¹⁷O", "count": 1, "place_Å": "0.25 -2.64 0.85", "from_the_nearest_atom_with_the_most_spin_Å": 2.65, "neighbours": "2 Hf at 2.10 to 2.12 Å, 1 Y at 2.25 Å and 1 O at 2.27 Å", "spin_on_each_atom": {"HSE06": 0.493, "DD-PBE0": 0.488, "r²SCAN": 0.459, "PBEsol": 0.414}, "spin_in_its_sphere_in_HSE06": {"s": 0.011, "p": 0.413}, "isotropic_a_MHz": {"HSE06": -31.7, "DD-PBE0": -30.0, "r²SCAN": -40.7, "PBEsol": -19.6}, "core's_part_of_a_in_HSE06_MHz": 33.0, "axial_b_MHz": {"HSE06": -38.6, "DD-PBE0": -38.2, "r²SCAN": -35.9, "PBEsol": -31.2}, "principal_values_in_HSE06_MHz": [-109, 7.47, 6.27], "axis_of_b_in_HSE06": "-0.33 -0.45 0.83", "quadrupole_coupling_eQVzz/h_MHz": {"HSE06": -8.87, "DD-PBE0": -8.8, "r²SCAN": -8.24, "PBEsol": -7.22}, "η_in_HSE06": 0.2}, {"nucleus": "¹⁷O", "count": 1, "place_Å": "-0.23 -3.04 3.04", "from_the_nearest_atom_with_the_most_spin_Å": 2.67, "neighbours": "3 Hf at 2.08 to 2.36 Å and 1 O at 2.27 Å", "spin_on_each_atom": {"HSE06": 0.506, "DD-PBE0": 0.505, "r²SCAN": 0.493, "PBEsol": 0.47}, "spin_in_its_sphere_in_HSE06": {"s": 0.012, "p": 0.437}, "isotropic_a_MHz": {"HSE06": -33.2, "DD-PBE0": -31.4, "r²SCAN": -43.5, "PBEsol": -21.5}, "core's_part_of_a_in_HSE06_MHz": 35.5, "axial_b_MHz": {"HSE06": -34.1, "DD-PBE0": -33.5, "r²SCAN": -30.3, "PBEsol": -25.5}, "principal_values_in_HSE06_MHz": [-101, 8.67, -6.93], "axis_of_b_in_HSE06": "-0.21 0.12 0.97", "quadrupole_coupling_eQVzz/h_MHz": {"HSE06": -7.23, "DD-PBE0": -7.1, "r²SCAN": -6.17, "PBEsol": -5.16}, "η_in_HSE06": 0.26}, {"nucleus": "¹⁷O", "count": 1, "place_Å": "-0.14 1.90 3.08", "from_the_nearest_atom_with_the_most_spin_Å": 2.6, "neighbours": "3 Hf at 2.06 to 2.16 Å", "spin_on_each_atom": {"HSE06": 0.09, "DD-PBE0": 0.098, "r²SCAN": 0.116, "PBEsol": 0.123}, "spin_in_its_sphere_in_HSE06": {"s": 0.003, "p": 0.081}, "isotropic_a_MHz": {"HSE06": -8.06, "DD-PBE0": -7.91, "r²SCAN": -10.7, "PBEsol": -5.58}, "core's_part_of_a_in_HSE06_MHz": 6.55, "axial_b_MHz": {"HSE06": -7.78, "DD-PBE0": -8.31, "r²SCAN": -9.55, "PBEsol": -9.53}, "principal_values_in_HSE06_MHz": [-23.6, -0.31, -0.25], "axis_of_b_in_HSE06": "-0.17 0.83 0.52", "quadrupole_coupling_eQVzz/h_MHz": {"HSE06": -1.32, "DD-PBE0": -1.45, "r²SCAN": -1.74, "PBEsol": -1.71}, "η_in_HSE06": 0.75}, {"nucleus": "¹⁷⁷Hf", "count": 1, "place_Å": "1.25 -1.70 2.46", "from_the_nearest_atom_with_the_most_spin_Å": 2.15, "neighbours": "7 O at 2.08 to 2.15 Å", "spin_on_each_atom": {"HSE06": -0.031, "DD-PBE0": -0.03, "r²SCAN": -0.028, "PBEsol": -0.02}, "spin_in_its_sphere_in_HSE06": {"s": -0.001, "p": -0.002, "d": -0.032}, "isotropic_a_MHz": {"HSE06": -20.9, "DD-PBE0": -20.3, "r²SCAN": -19.4, "PBEsol": -15.1}, "axial_b_MHz": {"HSE06": -0.19, "DD-PBE0": -0.18, "r²SCAN": -0.13, "PBEsol": -0.11}, "principal_values_in_HSE06_MHz": [-21.3, -20.9, -20.6], "axis_of_b_in_HSE06": "-0.18 0.92 0.36"}, {"nucleus": "¹⁷⁷Hf", "count": 1, "place_Å": "-1.96 0.96 2.91", "from_the_nearest_atom_with_the_most_spin_Å": 2.17, "neighbours": "7 O at 2.06 to 2.18 Å", "spin_on_each_atom": {"HSE06": -0.014, "DD-PBE0": -0.014, "r²SCAN": -0.015, "PBEsol": -0.011}, "spin_in_its_sphere_in_HSE06": {"s": -0.001, "p": -0.001, "d": -0.014}, "isotropic_a_MHz": {"HSE06": -8.82, "DD-PBE0": -8.65, "r²SCAN": -8.69, "PBEsol": -6.83}, "axial_b_MHz": {"HSE06": -0.34, "DD-PBE0": -0.32, "r²SCAN": -0.27, "PBEsol": -0.15}, "principal_values_in_HSE06_MHz": [-9.49, -8.8, -8.16]}], "agreement_between_methods": {"about": "Each is against HSE06. The overlap is 1 − Σ|s − s′|/Σ(|s| + |s′|) over all atoms, and is 1 where their spins are the same. The counts and the mean are over the shells above that have a principal value of 5 MHz or more in HSE06, and the mean is of the changes' sizes, in the principal value whose axis lies nearest to that of HSE06's largest. DD-PBE0 has nearly HSE06's share of exact exchange in this host, so their agreement is little test.", "DD-PBE0": {"overlap_of_the_atoms'_spins": 0.99, "shells_with_the_same_sign_of_a": "6 of 6", "same_strongest_shell": true, "mean_change_in_the_largest_principal_value_percent": 3}, "r²SCAN": {"overlap_of_the_atoms'_spins": 0.92, "shells_with_the_same_sign_of_a": "6 of 6", "same_strongest_shell": true, "mean_change_in_the_largest_principal_value_percent": 7}, "PBEsol": {"overlap_of_the_atoms'_spins": 0.81, "shells_with_the_same_sign_of_a": "6 of 6", "same_strongest_shell": true, "mean_change_in_the_largest_principal_value_percent": 25}}, "host_crystal": {"space_group": "P2_1/c", "primitive_cell_Å": ["5.1136 0.0000 -0.0068", "0.0000 5.1816 0.0000", "-0.8647 0.0000 5.2237"], "supercell_matrix": [[-1, 2, -1], [1, 2, 1], [2, -1, -1]], "nearest_image_Å": 12.4}, "run_times": ["a rough start in PBEsol or PBEsol+U, an HSE06 relaxation, and the couplings in HSE06 and then in the three other methods, in VASP (144 atoms): 7,850 s on 16 vCPUs (Intel Xeon)."]}